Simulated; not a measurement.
{"formula": "SrP6N12H4", "space_group": "Fmm2", "property": "relaxed structure and formation energy", "method": {"name": "r²SCAN", "program": "dft", "known_error": "On compounds other than oxides and halides in our tests, it missed measured formation enthalpies by 0.06 eV per atom and volumes by 1.6% on average. Its competing phases and elements may have used any of our builds. Put on one zero, their energies agreed within 0.13 meV per atom in nine of ten, but about one magnetic run in fifty ended in another state."}, "notes": ["A learned potential took the relaxation's first steps, and DFT finished it. No distortion of lower symmetry was looked for, except any that an order of spins or orbitals brings, so the crystal may be unstable against one.", "The hull is built from a list of measured and predicted phases of these elements, in the same method. Most of those were relaxed by a learned potential and then loosely by DFT, which in a few left the potential's cell as it was.", "A label such as P1 counts that element's sites, in the structure's order.", "Our list of phases has no other structure of this formula, so none was compared.", "The gap in r²SCAN is typically 20 to 30% too narrow, by our tests."], "values": {"formation_energy_eV_per_atom": -0.686, "energy_above_hull_meV_per_atom": 0, "cohesive_energy_eV_per_atom": 4.55, "band_gap_eV": 5.1, "gap_is_direct": false, "least_direct_gap_eV": 5.32, "density_g_per_cm3": 3.0, "volume_Å3_per_atom": 10.73, "magnetic_order": "none", "dimensions_of_bonding": 3, "is_polar": true, "nearest_neighbours_Å": {"N–H": 1.02, "P–N": 1.59, "Sr–N": 2.65}, "neighbours": {"Sr": "6 N (4 at 2.65 and 2 at 2.66 Å) [SrN₆ trigonal prism; 2 more N at 3.30 Å]", "P1 and P2": "4 N at 1.59 to 1.70 Å", "N1 and N4": "2 P at 1.60 to 1.61 Å (125 to 129° apart) and 1 Sr at 2.65 to 2.66 Å", "N2": "2 P at 1.59 and 1.61 Å (136° apart)", "N3": "1 H at 1.02 Å and 2 P at 1.67 and 1.70 Å (P–N–P 129°)", "H": "1 N at 1.02 Å, facing 1 N at 2.39 Å (N–H···N 162°)"}, "lowest_mixture_of_other_formulas": [{"formula": "PN2H", "space_group": "P2_12_12_1", "share_of_atoms": 0.522, "formation_energy_eV_per_atom": -0.476, "structure_is_from": "the Materials Project"}, {"formula": "SrP3N6H", "space_group": "P2_1/c", "share_of_atoms": 0.478, "formation_energy_eV_per_atom": -0.886, "structure_is_from": "OQMD"}], "energy_above_that_mixture_meV_per_atom": -14}, "structure": {"cell": {"a": 8.703, "b": 22.943, "c": 4.944}, "sites": [["Sr", "4a", 0, 0, 0.0012], ["P", "8c", 0, 0.2144, 0.4414], ["P", "16e", 0.1633, 0.0978, 0.4899], ["N", "8c", 0, 0.0721, 0.5793], ["N", "8c", 0, 0.2284, 0.1224], ["N", "16e", 0.1481, 0.1714, 0.5166], ["N", "16e", 0.1993, 0.078, 0.1839], ["H", "16e", 0.2474, 0.1914, 0.0045]], "relaxed_in": "r²SCAN", "before_relaxation": {"source": "a calculated one from the Open Quantum Materials Database", "space_group": "Fmm2", "cell": {"a": 8.663, "b": 22.741, "c": 4.931}, "sites": [["Sr", "4a", 0, 0, 0], ["P", "8c", 0, 0.2144, 0.4371], ["P", "16e", 0.1635, 0.0973, 0.4899], ["N", "8c", 0, 0.0712, 0.584], ["N", "8c", 0, 0.2266, 0.1134], ["N", "16e", 0.1493, 0.1717, 0.5178], ["N", "16e", 0.1968, 0.0772, 0.1813], ["H", "16e", 0.2444, 0.192, 0.0061]]}}, "notes_on_the_results": {"notes": ["Through its 6 N, Sr shares corners with 12 P. Through its 4 N, P1 shares corners with 4 P (P–N–P 129 to 136°). Through its 4 N, P2 shares corners with 3 Sr and 4 P (P–N–P 125 to 129°).", "The formation energy is relative to fcc Sr (ferromagnetic in r²SCAN, unlike the real metal; the moments lower that metal by about 8 meV per Sr atom), black P (measured enthalpies usually start from red P or else from white P, which lies higher), N₂ molecules and H₂ molecules.", "The relaxed crystal is itself among the listed phases, one from OQMD.", "No moments survive from a start with parallel spins.", "The band gap is indirect, from a point near k = (1, 0, 0.13) to the zone-boundary point k = (0, 1, 0). The least direct gap lies at a point near k = (0, 0.67, 0). Here k is in the reciprocal axes of the conventional cell."]}, "run_times": {"relaxation_and_ground_state": ["The learned potential PET-MAD, first guess at the structure, which DFT may not use (23 atoms): 13 s on 4 vCPUs (Intel Xeon).", "r²SCAN single point (23 atoms, 36 k-points, spin-polarised): 22 s on 4 vCPUs (Intel Xeon).", "r²SCAN single point (23 atoms, 243 k-points): 12 s on 16 vCPUs (AMD EPYC).", "r²SCAN relaxation (23 atoms, 36 k-points, 6 steps): 25 s on 4 vCPUs (Intel Xeon).", "r²SCAN single point with band energies (23 atoms, 36 k-points, bands at 74 k-points): 19 s on 16 vCPUs (Intel Xeon).", "r²SCAN single point with band energies (23 atoms, 36 k-points, bands at 33 k-points): 40 s on 4 vCPUs (Intel Xeon).", "Together these used 15 vCPU-minutes."]}}